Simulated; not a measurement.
{"formula": "HfTaSn", "space_group": "I4/mmm", "property": "surface energy and work function", "of": {"face": "(1 0 1)", "termination": "half a plane of Ta, with Sn at 0.55 Å beneath it as cut"}, "method": {"name": "r²SCAN on a slab", "program": "dft", "known_error": "In our r²SCAN tests, work functions were 0.2 eV too low on average and up to 0.7 (37 faces of 16 crystals), and five elements' mean surface energies within 21% of measurement; compounds' are untested."}, "notes": ["The surface stress is rough: in our test on one face of a metal, it went from 0.8 to 1.9 N/m with the mesh and the thickness.", "The cut leaves half of one plane on each side, and a face that ends in a whole plane can have very different values.", "The slab is bare and stoichiometric. A learned potential (PET-OMat) chose its cut and starting positions, from which r²SCAN relaxed it. A reconstruction may have been missed, and no other thickness was tried.", "The values leave out spin–orbit coupling."], "structure": {"cell": {"a": 4.055, "c": 15.171}, "sites": [["Hf", "4e", 0, 0, 0.1679], ["Ta", "4c", 0, 0.5, 0], ["Sn", "4e", 0, 0, 0.3604]], "relaxed_in": "r²SCAN", "starting_structure": "a calculated one from the Alexandria database", "slab": {"atoms": 48, "thickness_A": 15.7, "surface_cell": {"a": 8.11, "b": 8.11, "gamma": 104.5}}}, "values": {"surface_energy_J_per_m2": 2.19, "work_function_eV": 4.39, "tensile_surface_stress_averaged_over_directions_N_per_m": 1.9, "outer_atoms_move_out_from_slab_middle_A": {"Ta": -0.61}}, "ground_state": {"method": "r²SCAN", "program": "dft", "energy_above_hull_meV_per_atom": 11, "magnetic_order": "none"}, "notes_on_the_results": {"notes": ["The cut breaks 12.6 Hf–Sn (2.90 Å), 12.6 Ta–Sn (2.93 Å), 6.3 Hf–Hf (3.80 Å), 6.3 Hf–Ta (3.26 Å) and 6.3 Ta–Ta (2.87 Å) bonds per nm², for the two new faces together.", "Another cut of this face gives 2.24 J/m², as the mean of its two sides.", "Another cut of this face gives 2.2 J/m², as the mean of its two sides."]}, "run_times": {"this_property": ["The learned potential PET-OMat, first guess at the structure, which DFT may not use (6 atoms): 9 s on 4 vCPUs (AMD EPYC).", "The learned potential PET-OMat, screening and relaxations of candidate slabs, 3 runs (at most 112 atoms): from 42 s (1 face) to 3.0 min (12 faces) on 16 vCPUs, summing to 4.5 min.", "r²SCAN relaxation in a fixed cell, 6 runs (cell with vacuum): from 12 s (12 atoms, 81 k-points, 5 steps) to 3.8 min (48 atoms, 25 k-points, 6 steps) on 16 vCPUs, summing to 13 min.", "r²SCAN single point, 4 runs: from 53 s (12 atoms, 196 k-points, cell with vacuum) to 2.4 min (6 atoms, 1,666 k-points) on 4 vCPUs (Intel Xeon), summing to 6.7 min.", "r²SCAN single point, 6 runs: from 99 s (12 atoms, 833 k-points) to 5.3 min (48 atoms, 49 k-points, cell with vacuum) on 16 vCPUs (Intel Xeon), summing to 18 min.", "Together these used 10 vCPU-hours.", "These runs were for 6 cuts of its faces together."]}}